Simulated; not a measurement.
{"property": "binding energies and charge levels of a defect pair", "host": "4H-SiC", "formula": "SiC", "space_group": "P6_3mc", "defect": "F on a site of C next to Mg on a site of Si", "symbol": "F_C–Mg_Si", "method": "The defects' values and the gaps are calculated by DFT, and not measured. The main ones are the hybrid HSE06's, with r²SCAN's beside them where those were obtained. The program is the DFT code, a plane-wave PAW code, at 420 eV, with one mean-value k-point in each supercell. In every functional the cell is held at r²SCAN's lattice, and the host's sites and the distances between them are r²SCAN's. At each charge r²SCAN relaxed many starts in the small cell (sites, bonds made or broken, spins and random moves), and the best of those in the main cell. HSE06 then relaxed the best few at the charges that might be stable, with further starts where a carrier might settle on one atom. In the main cell the lowest states' energies add r²SCAN's change from that k-point to a 2×2×2 mesh. Charged cells have Kumagai and Oba's correction (Phys. Rev. B 89, 195205), by our own code, with the static permittivity. Band edges are the perfect crystal's in the same functional, a hybrid's from a coarse mesh plus r²SCAN's change to a fine one, and they aren't shifted to the measured gap. As a check of the size, r²SCAN's lowest structures were relaxed again in the large cell. There is no spin–orbit coupling, dispersion term or vibrational energy. Each run's spin is collinear and fixed. Open shells with no net spin were tried only on dangling bonds in a covalent crystal, or where some moments had turned over by themselves. Holes on separate anions were mostly tried only with parallel spins, so their net spin is undecided.", "known_error": "Against 60 measured levels of pairs, most of them in Si and none a deep one in an oxide, this method's HSE06 missed by 0.09 eV on average and by at most 0.42, so close levels or spins may be in the wrong order, and 14 of the 60 came out metastable or at or beyond a band's edge. Against 18 measured binding energies HSE06 missed by 0.21 eV on average and by at most 0.74, nearly always binding too strongly. Other functionals' values weren't checked against measurements. Levels in wide-gap oxides and nitrides are probably less sure, since they move with the share of exact exchange. The large cell moved about 95% of r²SCAN's levels and bindings by 0.09 eV or less, though it tends to move a layered host's further. Searching 61 defects again, with three times the random moves, found a lower state in HSE06 for 5 of them, by 0.2 to 0.5 eV, and at 7 of 183 stable charges.", "definitions": "The two parts are nearest neighbours of their kinds of site, and an interstitial lies beside its partner or on an atom beside it. A binding energy is the separate parts' energy less the pair's, so it's positive where they attract. At a fixed charge the parts share it in the cheapest way that their counted states allow, which may leave a hole (h⁺) or an electron (e⁻) to the crystal. At a given Fermi level each has its own stable charge, and electrons come and go at that level. A neutral defect is the lowest of its neutral state and its charged ones with their carriers given to the crystal, at the band's edge or self-trapped. Each charge has the lowest sites, shape and spin that were found for it, so a level may join states on unlike sites. Levels are thermodynamic. Stable charges, structures and unlabelled values are HSE06's. A level at or just beyond an edge is of a localised state, and may lie inside the real gap, above all where HSE06's is too narrow. Another functional's values are for the same charges, from its own valence band, and may lie outside its own gap. They're left out where no such state was obtained in it, or its lowest isn't counted. A state isn't counted if a carrier has over 30% of its weight spread on the far half of the atoms, so shallow, hydrogen-like levels are missing, and such a donor or acceptor shows as charged across the gap. Nor is one in which the host breaks down at an extreme charge, by joining its anions with more holes than the parts bring or by further atoms leaving their sites, though most that have a milder charge's shape do count, as do most pairs with v_O at +2. Such states weren't searched in full. A state's energy is its cell's less the perfect cell's, with its electrons exchanged at the valence band's top and no reservoir for its atoms. Its nearest atoms are in Å from its middle. An atom's moment is the spin in its share of the cell, which can be a neighbour's dangling bond's. A small v is a vacancy.", "notes_with_values_in_HSE06_unless_they_name_another_method": [], "band_gap_eV": {"HSE06": 3.14, "r2SCAN": 2.6}, "binding_energies": {"at_fixed_charge": [{"reaction": "F_C(+3) + Mg_Si(-2) → F_C–Mg_Si(+1)", "binding_eV": {"HSE06": 4.3, "r2SCAN": 4.25, "r2SCAN_in_the_large_cell": 4.16}}, {"reaction": "F_C(+1) + Mg_Si(-2) → F_C–Mg_Si(-1)", "binding_eV": {"HSE06": 2.72, "r2SCAN": 2.68, "r2SCAN_in_the_large_cell": 2.63}}], "by_fermi_level_in_HSE06": [{"fermi_level": "the valence band's top", "reaction": "F_C(+3) + Mg_Si(+1) + 3 e⁻ → F_C–Mg_Si(+1)", "binding_eV": {"HSE06": 2.14}}, {"fermi_level": "mid-gap", "reaction": "F_C(+1) + Mg_Si(-2) → F_C–Mg_Si(+1) + 2 e⁻", "binding_eV": {"HSE06": 3.38}}, {"fermi_level": "the conduction band's bottom", "reaction": "F_C(-1) + Mg_Si(-2) → F_C–Mg_Si(-1) + 2 e⁻", "binding_eV": {"HSE06": 2.32}}], "between_neutral_defects_in_HSE06": {"binding_eV": {"HSE06": 5.55}, "with_their_carriers_in_the_crystal": []}, "further_apart_in_r2SCAN": {"charge": 1, "about": "Some pairings beyond nearest neighbours, on the nearest pair's kinds of site, each relaxed once at its spin, with no search. A negative energy means that it's bound more strongly.", "pairings": [{"sites_apart_Å": 3.61, "energy_above_the_nearest_pair_eV": {"r2SCAN": 1.82}}]}}, "stable_charges_in_HSE06": [1, -1], "charge_transition_levels": [{"transition": "(+1/-1)", "above_valence_band_eV": {"HSE06": 1.9, "r2SCAN": 1.49, "r2SCAN_in_the_large_cell": 1.48}, "below_conduction_band_in_HSE06_eV": 1.24}], "levels_of_metastable_charges_between": [{"transition": "(+1/0)", "above_valence_band_eV": {"HSE06": 1.99, "r2SCAN": 1.55}, "below_conduction_band_in_HSE06_eV": 1.15}, {"transition": "(0/-1)", "above_valence_band_eV": {"HSE06": 1.81, "r2SCAN": 1.44}, "below_conduction_band_in_HSE06_eV": 1.33}], "levels_at_or_just_beyond_an_edge_in_HSE06": [{"transition": "(+2/+1)", "above_valence_band_eV": {"HSE06": 0.0, "r2SCAN": -0.27, "r2SCAN_in_the_large_cell": -0.21}, "below_conduction_band_in_HSE06_eV": 3.14}], "parts_alone": {"F_C": {"stable_charges_in_HSE06": [3, 1, 0, -1], "charge_transition_levels": [{"transition": "(+3/+1)", "above_valence_band_eV": {"HSE06": 1.11, "r2SCAN": 0.71, "r2SCAN_in_the_large_cell": 0.71}, "below_conduction_band_in_HSE06_eV": 2.03}, {"transition": "(+1/0)", "above_valence_band_eV": {"HSE06": 2.86, "r2SCAN": 2.4, "r2SCAN_in_the_large_cell": 2.4}, "below_conduction_band_in_HSE06_eV": 0.28}, {"transition": "(0/-1)", "above_valence_band_eV": {"HSE06": 3.02, "r2SCAN": 2.59, "r2SCAN_in_the_large_cell": 2.54}, "below_conduction_band_in_HSE06_eV": 0.12}], "levels_of_metastable_charges_between": [{"transition": "(+3/+2)", "above_valence_band_eV": {"HSE06": 1.21, "r2SCAN": 0.76, "r2SCAN_in_the_large_cell": 0.75}, "below_conduction_band_in_HSE06_eV": 1.93}, {"transition": "(+2/+1)", "above_valence_band_eV": {"HSE06": 1.01, "r2SCAN": 0.67, "r2SCAN_in_the_large_cell": 0.67}, "below_conduction_band_in_HSE06_eV": 2.13}]}, "Mg_Si": {"stable_charges_in_HSE06": [1, 0, -1, -2], "charge_transition_levels": [{"transition": "(+1/0)", "above_valence_band_eV": {"HSE06": 0.32, "r2SCAN": 0.02, "r2SCAN_in_the_large_cell": 0.07}, "below_conduction_band_in_HSE06_eV": 2.82}, {"transition": "(0/-1)", "above_valence_band_eV": {"HSE06": 0.69, "r2SCAN": 0.43, "r2SCAN_in_the_large_cell": 0.44}, "below_conduction_band_in_HSE06_eV": 2.45}, {"transition": "(-1/-2)", "above_valence_band_eV": {"HSE06": 1.15, "r2SCAN": 0.88, "r2SCAN_in_the_large_cell": 0.84}, "below_conduction_band_in_HSE06_eV": 1.99}]}}, "states": [{"method": "HSE06, with r²SCAN's change to the finer mesh in its energy", "charge": 3, "stable_for_fermi_levels_eV": null, "net_spin_μB": 2, "structure": "One Mg lies on a 4-fold site of Si, with 1 F at 1.99 Å and 3 C at 2.10 to 2.13 Å. One F lies on a 4-fold site of C, with 2 Si at 1.83 to 2.31 Å and 1 Mg at 1.99 Å. Those two atoms are 1.99 Å apart. Its largest moments, in μB, are 0.47 on C, 0.42 on C, 0.38 on C and 0.12 on Mg.", "energy_eV": {"HSE06": -1841.73}, "of_which_Kumagai_Oba_correction_eV": 1.387}, {"method": "HSE06, with r²SCAN's change to the finer mesh in its energy", "charge": 2, "stable_for_fermi_levels_eV": null, "net_spin_μB": 1, "structure": "One Mg lies on a 4-fold site of Si, with 1 F at 2.03 Å and 3 C at 2.05 to 2.15 Å. One F lies on a 4-fold site of C, with 2 Si at 1.82 to 2.31 Å and 1 Mg at 2.03 Å. Those two atoms are 2.03 Å apart. Its largest moments, in μB, are 0.52 on C.", "energy_eV": {"HSE06": -1842.138}, "of_which_Kumagai_Oba_correction_eV": 0.595}, {"method": "HSE06, with r²SCAN's change to the finer mesh in its energy", "charge": 1, "stable_for_fermi_levels_eV": [0.0, 1.9], "net_spin_μB": 0, "structure": "One Mg lies on a 4-fold site of Si, with 3 C at 2.05 to 2.07 Å and 1 F at 2.09 Å. One F lies on a 4-fold site of C, with 3 Si at 1.87 to 2.31 Å and 1 Mg at 2.09 Å. Those two atoms are 2.09 Å apart.", "energy_eV": {"HSE06": -1842.141}, "of_which_Kumagai_Oba_correction_eV": 0.151, "nearest_atoms": ["Mg 0.00 0.95 0.43", "F 0.00 -0.95 -0.43", "Si 0.00 -0.87 -2.30", "C 1.71 1.86 -0.25", "C -1.71 1.86 -0.25", "C 0.00 0.87 2.50", "Si -1.83 -1.93 0.56", "Si 1.84 -1.92 0.56"], "next_state_found": {"method": "HSE06, with r²SCAN's change to the finer mesh in its energy", "higher_by_eV": {"HSE06": 0.11}, "net_spin_μB": 0, "structure": "One F lies on a 4-fold site of C, with 3 Si at 1.85 to 2.32 Å and 1 Mg at 2.09 Å. One Mg lies on a 4-fold site of Si, with 3 C at 2.04 to 2.05 Å and 1 F at 2.09 Å. Those two atoms are 2.09 Å apart."}}, {"method": "HSE06, with r²SCAN's change to the finer mesh in its energy", "charge": 0, "stable_for_fermi_levels_eV": null, "net_spin_μB": 1, "structure": "One Mg lies on a 4-fold site of Si, with 1 F at 2.06 Å and 3 C at 2.06 to 2.07 Å. One F lies 0.56 Å from a 4-fold site of C, with 2 Si at 1.80 to 2.02 Å and 1 Mg at 2.06 Å. Those two atoms are 2.06 Å apart. Its largest moments, in μB, are 0.44 on Si and 0.12 on F.", "energy_eV": {"HSE06": -1840.153}, "of_which_Kumagai_Oba_correction_eV": 0}, {"method": "HSE06, with r²SCAN's change to the finer mesh in its energy", "charge": -1, "stable_for_fermi_levels_eV": [1.9, 3.14], "net_spin_μB": 0, "structure": "One F lies 0.83 Å from a 4-fold site of C, with 1 Si at 1.64 Å and 1 Mg at 1.92 Å. One Mg lies on a 4-fold site of Si, with 1 F at 1.92 Å and 3 C at 2.06 Å. Those two atoms are 1.92 Å apart.", "energy_eV": {"HSE06": -1838.34}, "of_which_Kumagai_Oba_correction_eV": 0.169, "nearest_atoms": ["F 0.59 -0.34 -0.68", "Mg -0.59 0.34 0.68", "Si 0.92 -0.52 -2.27", "C -0.51 0.30 2.73", "C -0.54 2.27 -0.06", "C -2.24 -0.65 -0.06", "Si 1.13 -2.29 0.78", "Si 2.56 0.17 0.78", "C -0.61 -1.47 -2.61", "C 0.98 1.27 -2.61"], "next_state_found": {"method": "HSE06, with r²SCAN's change to the finer mesh in its energy", "higher_by_eV": {"HSE06": 0.1}, "net_spin_μB": 0, "structure": "One F lies 0.84 Å from a 4-fold site of C, with 1 Si at 1.64 Å and 1 Mg at 1.93 Å. One Mg lies on a 4-fold site of Si, with 1 F at 1.93 Å and 3 C at 2.05 Å. Those two atoms are 1.93 Å apart."}}, {"method": "HSE06, with r²SCAN's change to the finer mesh in its energy", "charge": -2, "stable_for_fermi_levels_eV": null, "net_spin_μB": 1, "structure": "One Mg lies on a 4-fold site of Si, with 1 F at 1.95 Å and 3 C at 2.07 to 2.09 Å. One F lies 0.81 Å from a 4-fold site of C, with 1 Si at 1.67 Å and 1 Mg at 1.95 Å. Those two atoms are 1.95 Å apart. Its largest moments, in μB, are 0.21 on Si.", "energy_eV": {"HSE06": -1834.59}, "of_which_Kumagai_Oba_correction_eV": 0.613}, {"method": "HSE06, with r²SCAN's change to the finer mesh in its energy", "charge": -3, "stable_for_fermi_levels_eV": null, "net_spin_μB": 0, "structure": "One F lies 0.39 Å from a 4-fold site of C, with 1 Si at 1.68 Å and 1 Mg at 1.98 Å. One Mg lies on a 4-fold site of Si, with 1 F at 1.98 Å and 3 C at 2.06 to 2.10 Å. Those two atoms are 1.98 Å apart. Of the host's other atoms, these have drawn together: Si–Si from 3.08 to 2.50 Å, Si–Si from 3.08 to 2.50 Å, Si–Si from 3.08 to 2.53 Å, Si–Si from 3.08 to 2.53 Å and Si–Si from 3.08 to 2.52 Å, and 1 more pairs.", "energy_eV": {"HSE06": -1830.953}, "of_which_Kumagai_Oba_correction_eV": 1.248}], "search": {"charges_tried": [-3, -2, -1, 0, 1, 2, 3, 4, 5], "r2SCAN_relaxations_in_the_small_cell": 437, "r2SCAN_relaxations_in_the_main_cell": 51, "HSE06_relaxations": 24}, "host_crystal": {"lattice": "relaxed in r²SCAN", "primitive_cell_Å": ["3.0775 0.0000 0.0000", "-1.5388 2.6652 0.0000", "0.0000 0.0000 10.0765"], "atoms_Å": ["Si 0.0000 0.0000 10.0762", "Si 0.0000 0.0000 5.0380", "Si 0.0000 1.7768 2.5194", "Si 1.5388 0.8884 7.5577", "C 0.0000 0.0000 1.8885", "C 0.0000 0.0000 6.9268", "C 0.0000 1.7768 4.4143", "C 1.5388 0.8884 9.4526"], "static_permittivity_in_r2SCAN_xx_yy_zz": [9.7, 9.7, 10.4], "supercells": {"small": {"atoms": 96, "nearest_image_Å": 10.7}, "main": {"atoms": 160, "nearest_image_Å": 12.3, "matrix": [[0, 4, 0], [2, -1, -1], [-5, -2, 0]], "k_point": [0.188, 0.145, 0.25]}, "large": {"atoms": 320, "nearest_image_Å": 15.9}}}, "run_times": ["search of many r²SCAN relaxations, four at a time, in the small cell, 14 runs (96 atoms): 476 to 1,134 s each on 16 vCPUs (AMD EPYC).", "r²SCAN relaxation, in the main cell, 53 runs: 28 to 214 s each on 8 vCPUs (AMD EPYC, Intel Xeon).", "HSE06 band edges, in the primitive cell (8 atoms): 8 s on 32 vCPUs (AMD EPYC).", "r²SCAN band edges, in the primitive cell, 2 runs (8 atoms): 6 to 10 s each on 32 vCPUs (AMD EPYC).", "HSE06 relaxation, in the main cell, 25 runs: 5 to 12 s each on one H100.", "r²SCAN single point, in the main cell on 2×2×2 k-points, 43 runs: 27 to 83 s each on 16 vCPUs (AMD EPYC, Intel Xeon).", "r²SCAN single point, in the main cell, 16 runs: 18 to 133 s each on 8 vCPUs (AMD EPYC, Intel Xeon).", "r²SCAN relaxation, in the large cell: 31 s on 32 vCPUs (AMD EPYC).", "r²SCAN relaxation, in the large cell, 3 runs: 5 to 7 s each on one H100."]}